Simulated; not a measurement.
{"formula": "BaSc(PO4)2", "space_group": "P-3m1", "property": "relaxed structure and formation energy", "method": {"name": "r²SCAN", "program": "dft", "known_error": "On oxides and halides in our tests, it missed measured formation enthalpies by 0.07 eV per atom and volumes by 1% on average. Its competing phases and elements may have used one too. Put on one zero, their energies agreed within 0.13 meV per atom in nine of ten, but about one magnetic run in fifty ended in another state."}, "notes": ["A learned potential took the relaxation's first steps, and DFT finished it. No distortion of lower symmetry was looked for, except any that an order of spins or orbitals brings, so the crystal may be unstable against one.", "The hull is built from a list of measured and predicted phases of these elements, in the same method. Most of those were relaxed by a learned potential and then loosely by DFT, which in a few left the potential's cell as it was.", "In our tests the cohesive energies of 22 transition metals missed by 0.4 eV per atom on average, and a compound carries its elements' errors in proportion.", "The states at the Fermi level are averaged over about 0.1 eV.", "A label such as O1 counts that element's sites, in the structure's order.", "The formation energy is relative to bcc Ba, hcp Sc (ferromagnetic in r²SCAN, unlike the real metal; the moments lower that metal by about 40 meV per Sc atom), black P (measured enthalpies usually start from red P or else from white P, which lies higher) and O₂ molecules.", "Our list of phases has no other structure of this formula, so none was compared.", "r²SCAN can give a metal moments that are too large, or that the real one lacks, and can choose the wrong order."], "caution": "Some of these results are doubtful; see the notes after them.", "values": {"formation_energy_eV_per_atom": -2.87, "energy_above_hull_meV_per_atom": 97, "cohesive_energy_eV_per_atom": 5.83, "band_gap_eV": 0.0, "states_at_fermi_level_per_eV_per_atom": 0.49, "unenhanced_sommerfeld_coefficient_mJ_per_K2_per_mol_of_atoms": 1.16, "density_g_per_cm3": 3.45, "volume_Å3_per_atom": 14.93, "magnetic_order": "ferromagnetic", "kind_of_order_is_decided_in_this_method": false, "net_moment_μB_per_formula_unit": 1.0, "dimensions_of_bonding": 3, "is_polar": false, "nearest_neighbours_Å": {"P–O": 1.53, "Sc–O": 2.07, "Ba–O": 2.88}, "neighbours": {"Ba": "12 O (6 at 2.88 and 6 at 3.07 Å)", "Sc": "6 O at 2.07 Å [ScO₆ octahedron, angles 84 to 96°]", "P": "4 O at 1.53 Å", "O1": "1 P at 1.53 Å and 3 Ba at 3.07 Å", "O2": "1 P at 1.53 Å, 1 Sc at 2.07 Å (P–O–Sc 160°) and 1 Ba at 2.88 Å"}, "shortest_distances_of_other_pairs_Å": {"Ba–Sc": 3.71}, "lowest_mixture_of_other_formulas": [{"formula": "ScPO4", "space_group": "I4_1/amd", "share_of_atoms": 0.5, "formation_energy_eV_per_atom": -3.164, "structure_is_from": "the Materials Project"}, {"formula": "Ba2P2O7", "space_group": "Pnma", "share_of_atoms": 0.458, "formation_energy_eV_per_atom": -3.018, "structure_is_from": "the Materials Project"}, {"formula": "O2", "space_group": "C2/m", "share_of_atoms": 0.042, "formation_energy_eV_per_atom": -0.028, "structure_is_from": "the Materials Project"}], "energy_above_that_mixture_meV_per_atom": 97}, "structure": {"cell": {"a": 5.283, "c": 7.412}, "sites": [["Ba", "1a", 0, 0, 0], ["Sc", "1b", 0, 0, 0.5], ["P", "2d", "1/3", "2/3", 0.2559], ["O", "2d", "1/3", "2/3", 0.049], ["O", "6i", 0.1752, 0.8248, 0.3234]], "relaxed_in": "r²SCAN", "before_relaxation": {"source": "a calculated one from the Alexandria database", "space_group": "P-3m1", "cell": {"a": 5.326, "c": 7.563}, "sites": [["Ba", "1a", 0, 0, 0], ["Sc", "1b", 0, 0, 0.5], ["P", "2d", "1/3", "2/3", 0.2589], ["O", "2d", "1/3", "2/3", 0.0547], ["O", "6i", 0.1751, 0.8249, 0.3257]]}}, "notes_on_the_results": {"notes": ["Through its 12 O, Ba shares faces with 2 Sc, and edges with 6 Ba and 6 P. Through its 6 O, Sc shares faces with 2 Ba, and corners with 6 P. Through its 4 O, P shares edges with 3 Ba, and corners with 3 Sc.", "The magnetic order is undecided, since a rougher run with opposed spins, which are slight within the atomic spheres, ended near or below parallel spins and wasn't followed up.", "Its Fermi level lies about 0.2 eV below a gap of about 4.9 eV, with 1 hole between them for every 12 atoms. The crystal's carriers and moments are those of holes in its anions' p bands. A functional without exact exchange spreads such holes too far, and so can a hybrid on the same symmetric structure. A real crystal would probably trap them, on single anions or in bonds between two, and not be a magnetic metal."]}, "run_times": {"relaxation_and_ground_state": ["The learned potential PET-MAD, first guess at the structure, which DFT may not use (12 atoms): 11 s on 4 vCPUs (Intel Xeon).", "r²SCAN single point, 5 runs (12 atoms): from 9 s (144 k-points, light settings) to 25 s (700 k-points) on 4 vCPUs (AMD EPYC), summing to 79 s.", "r²SCAN single point, 5 runs (spin-polarised): from 11 s to 22 s (both of those: 24 atoms, 72 k-points, light settings) on 16 vCPUs (AMD EPYC), summing to 82 s.", "r²SCAN relaxation, 2 runs (12 atoms, 240 k-points): 9 s (5 steps) and 13 s (spin-polarised, 6 steps) on 16 vCPUs (AMD EPYC).", "r²SCAN single point, 2 runs (24 atoms, 72 k-points, spin-polarised, light settings): 14 to 20 s each on 16 vCPUs (AMD EPYC).", "r²SCAN single point with band energies, 2 runs (12 atoms, 700 k-points, spin-polarised): 13 s (bands at 3 k-points) and 30 s (bands at 160 k-points) on 16 vCPUs (AMD EPYC).", "Together these used 54 vCPU-minutes."]}}